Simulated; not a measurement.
{"formula": "ZnP2N4", "space_group": "R-3", "property": "orbital make-up of the electronic states", "method": {"name": "r²SCAN, with Löwdin's projections of the states", "program": "our DFT code", "known_error": "In our tests on 61 crystals, our DFT code and VASP agreed within 0.05 eV on a centre and 1 point on a share nine times in ten, but another choice of orbitals often changes a share by 10 to 60% of itself, and typically moves a centre by 0.1 eV, or by 0.3 for an early metal's d and 0.7 for a metal's p."}, "notes": ["Our DFT code projects the states on free atoms' orbitals, made orthogonal by Löwdin's method, and our own script averages over energy, so counts and shares are approximate.", "A shell's centre is the mean energy of the middle 80% of its filled states, over all its element's atoms, and its marks are the means around their 10% and 90% points. Its count includes its share of the bonds, so a formally empty shell has one too.", "In our tests against measurement (in arXiv:1505.05245 and arXiv:2007.11150), r²SCAN put the d states of Zn and Cd 1.6 to 3.2 eV too high.", "Energies are from the valence-band top, and states are counted down to −12 eV, or −17 for Zn 3d. A shell may have gaps between its marks, so its centre is a mean and needn't be a level. Weight in a distant band can pull a mark far out, and the centre too.", "The shares of the highest filled and the lowest empty state are means over any states that are degenerate with them. Those within 0.3 eV can differ, since a flatter band nearby can outweigh that state.", "The remaining notes are on the crystal's structure and ground state.", "The gap in r²SCAN is typically 20 to 30% too narrow, by our tests."], "caution": "Some of these results are doubtful; see the notes after them.", "values": {"filled_shells": {"Zn 3d": {"electrons_per_atom": 9.9, "centre_eV": -5.35, "lower_mark_eV": -6.3, "upper_mark_eV": -3.1}, "P 3p": {"electrons_per_atom": 1.4, "centre_eV": -7.23, "lower_mark_eV": -10.2, "upper_mark_eV": -2.9}, "N 2p": {"electrons_per_atom": 4.5, "centre_eV": -3.87, "lower_mark_eV": -8.7, "upper_mark_eV": -0.6}}, "shares_within_0.3_eV_of_the_valence_band_top_percent": {"N 2p": 91, "Zn 3d": 4, "P 3p": 2, "the rest": 4}, "shares_within_0.3_eV_of_the_conduction_band_bottom_percent": {"P 3p": 35, "N 2p": 8, "the rest": 57}, "shares_of_the_highest_filled_state_percent": {"N 2p": 93, "Zn 3d": 3, "P 3p": 1, "the rest": 3}, "shares_of_the_lowest_empty_state_percent": {"P 3p": 35, "N 2p": 8, "the rest": 57}}, "structure": {"cell": {"a": 13.271, "c": 8.724}, "sites": [["Zn", "18f", 0.0179, 0.2123, 0.2548], ["P", "18f", 0.004, 0.2024, 0.9173], ["P", "18f", 0.0223, 0.2147, 0.584], ["N", "18f", 0.0031, 0.6509, 0.7524], ["N", "18f", 0.0613, 0.194, 0.7537], ["N", "18f", 0.0886, 0.2122, 0.0568], ["N", "18f", 0.1069, 0.2172, 0.4462]], "relaxed_in": "r²SCAN", "starting_structure": "a guess, made by putting other elements into another crystal's structure, and relaxing or resizing it with learned potentials"}, "ground_state": {"method": "r²SCAN", "program": "our DFT code", "energy_above_hull_meV_per_atom": 0, "magnetic_order": "none"}, "notes_on_the_results": {"notes": ["What a shell has below the lowest energy that is counted, as in the 2s bands of N, O and F, is left out, so its count can be short. That limit may run through a band here, so the marks and centres of P 3p may depend on it.", "The rest of the states lies in shells that aren't named, such as most elements' outer s, or in no orbital, as between the atoms. At the conduction-band bottom it is so large that the named shells are a poor description. Most metals' empty p shells aren't projected on, so their neighbours' counts and shares take in part of that weight."]}, "run_times": {"this_property": ["Our DFT code, r²SCAN single point with density of states (42 atoms, 4×4×4 k-mesh, 8×8×8 k-mesh for the density of states): 79 s on 16 vCPUs (AMD EPYC)."]}}